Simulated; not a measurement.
{"formula": "ScRhCuAl", "space_group": "F-43m", "property": "Bader charges", "method": {"name": "r²SCAN, with Bader's analysis of the density", "program": "our DFT code", "known_error": "In our tests on over 100 crystals, our DFT code's and VASP's mean charges of an element differed by 0.01 e in the median, and by about 0.3 e at most, in perchlorates, where our DFT code's match a calculation with all the electrons."}, "notes": ["A Bader charge is not an oxidation state: in a salt it's usually smaller, and in an alloy it also counts how the atoms share the space.", "Our own script averages the atoms' charges, and gives any maximum of the density on a bond between two like atoms of a non-metal or metalloid to those atoms.", "Electrons between the atoms, as in an electride, count as an atom's unless the density has a maximum there."], "structure": {"cell": {"a": 6.195}, "sites": [["Sc", "4a", 0, 0, 0], ["Rh", "4c", 0.25, 0.25, 0.25], ["Cu", "4d", 0.75, 0.75, 0.75], ["Al", "4b", 0.5, 0.5, 0.5]], "relaxed_in": "r²SCAN", "starting_structure": "a calculated one from the Open Quantum Materials Database"}, "values": {"mean_charges_e": {"Sc": 1.56, "Rh": -2.08, "Cu": -0.8, "Al": 1.31}, "mean_basin_volumes_Å3": {"Sc": 9.8, "Rh": 24.1, "Cu": 16.3, "Al": 9.2}}, "ground_state": {"method": "r²SCAN", "program": "our DFT code", "energy_above_hull_meV_per_atom": 83, "magnetic_order": "none"}, "run_times": {"this_property": ["Our DFT code, r²SCAN single point with Bader charges (4 atoms, 15×15×15 k-mesh): 11 s on 4 vCPUs (AMD EPYC)."]}}